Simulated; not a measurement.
{"reaction": "HfCl3(NEt2) → HfCl3(NHEt) + C2H4", "what": "Loss of an alkene from NEt2 in trichloro(diethylamido)hafnium, in the gas", "ligands": {"NEt2": "diethylamido", "NHEt": "ethylamido"}, "about": "Each species is calculated as one uncharged molecule in vacuum, in its lowest form found, whatever its form in a real solid, liquid or vapour. Molecules are chosen to fill series, and some have never been made.", "series": ["Loss of an alkene from NEt2 in MCl3(NEt2), in the gas", "Loss of an alkene from X in HfCl3X, in the gas", "Loss of an alkene from NEt2 in Hf(NEt2)Z3, in the gas"], "method": {"program": "Our DFT code, in Gaussian basis sets, with all electrons and scalar relativity (X2C).", "structures": "Shapes, conformers and spins were searched with the learned potential OrbMol-v2. The lowest few of each spin were then relaxed in PBE0-D3(BJ), which also gave the harmonic vibrations. That used x2c-TZVPPall on C and H, and the energies' basis on other atoms.", "energies": "Single points on those structures, each with a search for lower electronic states, in x2c-TZVPPall (quadruple zeta from K on) with added diffuse functions, and with no counterpoise correction. Open shells are unrestricted, and so is a singlet where that lowers it. Each species has the spin that is lowest in ωB97M-V, which is the main method. ωB97M(2) is a double hybrid.", "CCSD(T)": "On restricted Hartree–Fock orbitals, in x2c-TZVPPall, plus MP2's change on going to x2c-QZVPPall with added diffuse functions. Hf to Hg instead have cc-pwCVTZ-PP and cc-pwCVQZ-PP, with core potentials. The valence is correlated, with any shells just under it, and the rest is frozen. It isn't extrapolated to a complete basis.", "ωB97M-V in PySCF": "A repeat in a second code, PySCF, on the same structures, in def2-TZVPPD, which has core potentials beyond Kr and otherwise no relativity.", "thermal_terms": "An ideal gas at 1 bar, of rigid rotors with PBE0-D3(BJ)'s unscaled harmonic vibrations. The entropy of modes under about 100 cm⁻¹ is damped by Grimme's formula. Only one conformer counts, so entropies and free energies of floppy molecules are rough. All the methods share these terms, and the spin–orbit shift.", "charges_and_bond_orders": "Intrinsic charges and spin populations come from our DFT code's own form of intrinsic atomic orbitals, and bond orders are Wiberg–Mayer indices in similar orbitals.", "spin_orbit_coupling": "Its shift is that of self-consistent two-component PBE0, in a triple-zeta basis with spin–orbit core potentials on heavy atoms. A light degenerate radical has its first-order lowering instead, and a free F, Cl or Br atom has its hydride's shift plus that lowering (an atom's from our DFT code's built-in PBE atom)."}, "check_against_measurements": "This kind of step is unchecked, as the check had no such case. On 16 measured enthalpies of reductive elimination (of H2, CH4, SiH4 or a halogen, mostly from groups 13 and 14), ωB97M-V is off by a mean of 11 kJ/mol (3.7%), and passes the marks that were set beforehand.", "check_of_the_search": "Of 139 random reactions that were searched again, with 2.5 times the effort and other random starts, 0 of 263 species and 2 of 32 saddles came out over 4 kJ/mol lower. The largest fall in a barrier was 41 kJ/mol (13%). The reaction enthalpies moved by a mean of 0.1 kJ/mol (0.04%). That leaves out 1 whose repeat hadn't ended.", "products_less_reactants": {"enthalpy_at_298_K_kJ_per_mol": {"ωB97M-V": 80.6, "PBE0-D3(BJ)": 94.5, "r²SCAN-D4": 85.4, "ωB97M(2)": 86.5, "CCSD(T)": 80.4, "ωB97M-V in PySCF": 81.5}, "agreement": "The 6 values agree on its sign. They span 14 kJ/mol, or 17% of ωB97M-V's.", "its_parts_kJ_per_mol": {"ωB97M-V electronic energy": 92.1, "spin–orbit shift": 0.0, "PBE0-D3(BJ) zero-point energy": -14.9, "heating to 298 K": 3.4}, "PBE0-D3(BJ)_entropy_at_298_K_J_per_mol_K": 171, "ωB97M-V_Gibbs_energy_at_1_bar_kJ_per_mol": {"298 K": 30, "500 K": -6, "700 K": -42}, "D3(BJ)_dispersion's_part_of_PBE0's_value_kJ_per_mol": 15.4}, "barrier": {"path": "One step, in the reactant's spin, in which a hydrogen moves from the alkyl group's second carbon to the ligand's donor atom, whose bond to that group breaks. No other mechanism was searched, and one may be faster.", "search": "It's the lowest found in 24 tries with the learned potential OrbMol-v2, refined in PBE0-D3(BJ). It was followed downhill to both sides in PBE0-D3(BJ) too.", "check_against_measurements": "This kind of step is unchecked, as the check had no such case. A check on 9 measured activation energies (of β-hydride elimination from alkyls of B, Al and Ga, and of the decay of SiH4, Si2H6 and GeH4) missed its marks, as only 5 gave a saddle in PBE0. With ωB97M-V added for such saddles, 9 of the same cases give one, and ωB97M-V is off by a mean of 10 kJ/mol (6.3%), and most on Si2H6, whose saddle lies under its products. Its changes between like molecules are 83% off, and too few are clear for a verdict.", "from_the_separate_reactants_to_the_saddle_without_tunnelling": {"enthalpy_at_298_K_kJ_per_mol": {"ωB97M-V": 324.3, "PBE0-D3(BJ)": 315.5, "r²SCAN-D4": 306.6, "ωB97M(2)": 327.4, "CCSD(T)": 326.3, "ωB97M-V in PySCF": 323.3}, "agreement": "The 6 values agree on its sign. They span 21 kJ/mol, or 6% of ωB97M-V's.", "its_parts_kJ_per_mol": {"ωB97M-V electronic energy": 342.1, "spin–orbit shift": 0.0, "PBE0-D3(BJ) zero-point energy": -18.0, "heating to 298 K": 0.2}, "PBE0-D3(BJ)_entropy_at_298_K_J_per_mol_K": 0, "ωB97M-V_Gibbs_energy_at_1_bar_kJ_per_mol": {"298 K": 324, "500 K": 324, "700 K": 324}, "D3(BJ)_dispersion's_part_of_PBE0's_value_kJ_per_mol": -3.9}, "saddle_in_PBE0-D3(BJ)": {"imaginary_wavenumber_cm⁻¹": 683, "breaking": [{"bond": "C–H", "length_Å": 1.847, "order": 0.22}, {"bond": "N–C", "length_Å": 1.581, "order": 0.8}], "forming": [{"bond": "N–H", "length_Å": 1.107, "order": 0.62}], "moving_hydrogen's_intrinsic_charge_e": 0.3, "centre's_intrinsic_charge_e": 1.27, "atoms_Å": "Hf 0.000 0.000 0.000; Cl -2.161 -0.329 -0.779; Cl 1.587 0.582 -1.567; Cl -0.072 1.575 1.687; C -0.980 -2.443 2.399; C 0.507 -2.318 2.151; N 0.833 -1.700 0.855; C 0.694 -2.699 -0.364; C 2.079 -3.137 -0.592; H -1.462 -1.463 2.459; H -1.478 -3.017 1.617; H -1.155 -2.952 3.348; H 0.999 -3.296 2.170; H 0.969 -1.706 2.927; H 0.235 -2.132 -1.203; H -0.046 -3.444 -0.069; H 2.272 -4.184 -0.380; H 1.922 -1.831 0.705; H 2.534 -2.801 -1.518"}}, "rates": {"method": "Transition-state theory for this one path, with no tunnelling or recrossing. It's capped where the step or its reverse would outrun the collisions of hard spheres 5 Å across. It's the forward rate alone, in the high-pressure limit, so a small molecule at a reactor's pressure can be far slower, and a surface far faster. The rates aren't checked against measurements, and an error of 10 kJ/mol changes one 8-fold at 300 °C. The methods share their entropies, whose error can be tenfold too, and isn't in the spread.", "200 °C": {"log10_of_the_rate_per_s": {"ωB97M-V": -22.8, "PBE0-D3(BJ)": -21.8, "r²SCAN-D4": -20.8, "ωB97M(2)": -23.1, "CCSD(T)": -23.0}, "spread_across_methods_in_powers_of_ten": 2.3, "in_ωB97M-V": {"set_by": "the saddle", "ΔH_kJ_per_mol": 325, "log10_of_the_prefactor_of_exp(−ΔH/RT)_per_s": 13.1}}, "300 °C": {"log10_of_the_rate_per_s": {"ωB97M-V": -16.5, "PBE0-D3(BJ)": -15.7, "r²SCAN-D4": -14.9, "ωB97M(2)": -16.7, "CCSD(T)": -16.7}, "spread_across_methods_in_powers_of_ten": 1.9, "in_ωB97M-V": {"set_by": "the saddle", "ΔH_kJ_per_mol": 325, "log10_of_the_prefactor_of_exp(−ΔH/RT)_per_s": 13.1}}, "400 °C": {"log10_of_the_rate_per_s": {"ωB97M-V": -12.0, "PBE0-D3(BJ)": -11.3, "r²SCAN-D4": -10.6, "ωB97M(2)": -12.2, "CCSD(T)": -12.2}, "spread_across_methods_in_powers_of_ten": 1.6, "in_ωB97M-V": {"set_by": "the saddle", "ΔH_kJ_per_mol": 325, "log10_of_the_prefactor_of_exp(−ΔH/RT)_per_s": 13.2}}}, "species": [{"species": "HfCl3(NEt2)", "name": "trichloro(diethylamido)hafnium", "formula": "C4H10Cl3HfN", "spin": "singlet", "starts_relaxed": {"by the learned potential": 32, "by DFT, until clearly higher": 3}, "in_PBE0-D3(BJ)": {"bonds_to_the_centre": [{"ligand": "Cl", "count": 2, "distances_Å": {"Hf–Cl": 2.337}, "bond_order": 0.97, "relaxed_force_constant_N_per_m": 232, "ligand's_intrinsic_charge_e": -0.37}, {"ligand": "Cl", "count": 1, "distances_Å": {"Hf–Cl": 2.324}, "bond_order": 1.04, "relaxed_force_constant_N_per_m": 242, "ligand's_intrinsic_charge_e": -0.34}, {"ligand": "NEt2", "count": 1, "distances_Å": {"Hf–N": 1.965}, "bond_order": 1.12, "relaxed_force_constant_N_per_m": 387, "ligand's_intrinsic_charge_e": -0.17}], "angles_degrees": {"Cl–Hf–Cl": [110, 112], "Cl–Hf–N": [107, 108]}, "centre's_charge_e": {"intrinsic": 1.25, "Bader": 2.42}, "dipole_moment_D": 3.71, "highest_filled_level_eV": -7.25, "orbital_gap_eV": 5.91, "zero_point_energy_kJ_per_mol": 373.5, "entropy_at_298_K_J_per_mol_K": 504, "strongest_harmonic_infrared_bands_[cm⁻¹,km/mol]": [[374, 75], [382, 79], [1227, 58], [1407, 60], [3134, 80]], "atoms_Å": "Hf 0.000 0.000 0.000; Cl -1.972 0.039 -1.254; Cl 1.838 0.444 -1.375; Cl -0.100 1.426 1.832; C -0.837 -3.345 2.358; C 0.294 -2.382 2.037; N 0.221 -1.822 0.701; C 0.319 -2.755 -0.417; C 1.647 -3.483 -0.503; H -1.806 -2.863 2.222; H -0.807 -4.234 1.726; H -0.760 -3.677 3.395; H 1.258 -2.884 2.178; H 0.276 -1.551 2.745; H 0.173 -2.189 -1.353; H -0.516 -3.464 -0.393; H 1.803 -4.131 0.361; H 2.473 -2.772 -0.554; H 1.676 -4.110 -1.396"}}, {"species": "HfCl3(NHEt)", "name": "trichloro(ethylamido)hafnium", "formula": "C2H6Cl3HfN", "spin": "singlet", "starts_relaxed": {"by the learned potential": 24, "by DFT, until clearly higher": 2}, "in_PBE0-D3(BJ)": {"bonds_to_the_centre": [{"ligand": "Cl", "count": 2, "distances_Å": {"Hf–Cl": 2.331}, "bond_order": 0.99, "relaxed_force_constant_N_per_m": 237, "ligand's_intrinsic_charge_e": -0.36}, {"ligand": "Cl", "count": 1, "distances_Å": {"Hf–Cl": 2.32}, "bond_order": 1.05, "relaxed_force_constant_N_per_m": 246, "ligand's_intrinsic_charge_e": -0.34}, {"ligand": "NHEt", "count": 1, "distances_Å": {"Hf–N": 1.971}, "bond_order": 1.15, "relaxed_force_constant_N_per_m": 380, "ligand's_intrinsic_charge_e": -0.22}], "angles_degrees": {"Cl–Hf–Cl": [109, 113], "Cl–Hf–N": [106, 107]}, "centre's_charge_e": {"intrinsic": 1.28, "Bader": 2.43}, "dipole_moment_D": 3.13, "highest_filled_level_eV": -7.69, "orbital_gap_eV": 6.18, "zero_point_energy_kJ_per_mol": 224.5, "entropy_at_298_K_J_per_mol_K": 456, "strongest_harmonic_infrared_bands_[cm⁻¹,km/mol]": [[378, 73], [387, 84], [514, 84], [633, 60], [1127, 64]], "atoms_Å": "Hf 0.000 0.000 0.000; Cl -0.940 -0.402 -2.095; Cl -0.716 2.081 0.768; Cl 2.307 -0.248 0.034; C -2.654 -2.909 0.931; C -2.173 -1.555 1.412; N -0.742 -1.361 1.217; H -2.443 -3.036 -0.133; H -3.729 -3.017 1.087; H -2.152 -3.713 1.475; H -2.705 -0.766 0.867; H -2.427 -1.408 2.467; H -0.188 -2.029 1.738"}}, {"species": "C2H4", "name": "ethylene", "formula": "C2H4", "smiles": "C=C", "spin": "singlet"}], "run_times": ["search over shapes, conformers and spins, with the learned potential OrbMol-v2, 3 runs (6 to 19 atoms): 14 to 192 s each on 4 vCPUs (AMD EPYC).", "PBE0-D3(BJ) relaxations and vibrations, in our DFT code, 2 runs (13 to 19 atoms): 202 to 393 s each on 8 vCPUs (AMD EPYC).", "single points in four functionals, with PBE0's charges and bond orders, in our DFT code, 3 runs (13 to 19 atoms): 95 to 356 s each on 8 vCPUs (AMD EPYC).", "PBE0-D3(BJ) relaxations and vibrations, in our DFT code (6 atoms): 10 s on 4 vCPUs (AMD EPYC).", "single points in four functionals, with PBE0's charges and bond orders, in our DFT code (6 atoms): 17 s on 4 vCPUs (AMD EPYC).", "PBE0 single points without and with spin–orbit coupling, in our DFT code, 3 runs (13 to 19 atoms): 9 to 25 s each on 8 vCPUs (AMD EPYC).", "CCSD(T) in a triple-zeta basis, and MP2 in a quadruple-zeta one, in our DFT code, 2 runs (19 atoms): 650 to 752 s each on 32 vCPUs (AMD EPYC).", "CCSD(T) in a triple-zeta basis, and MP2 in a quadruple-zeta one, in our DFT code (13 atoms): 256 s on 16 vCPUs (AMD EPYC).", "PBE0 single points without and with spin–orbit coupling, in our DFT code (6 atoms): 3 s on 4 vCPUs (AMD EPYC).", "CCSD(T) in a triple-zeta basis, and MP2 in a quadruple-zeta one, in our DFT code (6 atoms): 5 s on 4 vCPUs (AMD EPYC).", "search for the saddle point, with the learned potential OrbMol-v2 (19 atoms): 365 s on 4 vCPUs (AMD EPYC).", "PBE0-D3(BJ) saddle search and vibrations, in our DFT code (19 atoms): 831 s on 8 vCPUs (AMD EPYC)."]}